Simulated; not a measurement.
{"formula": "CaSi(PO4)2", "space_group": "P-3", "property": "refractive index and optical absorption", "method": {"name": "r²SCAN by independent particles, moved to HSE06's gap, without excitons, local fields, phonons or spin–orbit coupling", "program": "dft", "known_error": "In our tests on 54 crystals with direct gaps over 1.2 eV, it missed the refractive index measured below the gap by 3% on average, while Abbe numbers were about a quarter too high, and absorption near the edge was often only half the measured."}, "notes": ["The onsets share the error of HSE06's gap. In our tests on 19 crystals other than halides to which it gave over 6 eV, HSE06 missed the measured gap, mostly an edge of absorption, by 0.65 eV on average, and was usually too narrow.", "The remaining notes are on the crystal's structure and ground state.", "The gap in r²SCAN is typically 20 to 30% too narrow, by our tests."], "structure": {"cell": {"a": 4.666, "c": 6.802}, "sites": [["Ca", "1a", 0, 0, 0], ["Si", "1b", 0, 0, 0.5], ["P", "2d", "1/3", "2/3", 0.2708], ["O", "2d", "1/3", "2/3", 0.0497], ["O", "6g", 0.0589, 0.3258, 0.3435]], "relaxed_in": "r²SCAN", "starting_structure": "a calculated one from the Alexandria database"}, "values": {"refractive_index_at_long_wavelengths": 1.66, "electronic_permittivity": 2.77, "refractive_index_at_589_nm": 1.67, "refractive_index_at_589_nm_by_polarisation": {"across c": 1.67, "along c": 1.68}, "birefringence_at_long_wavelengths": 0.007, "birefringence_at_589_nm": 0.007, "abbe_number": 84, "onset_of_direct_absorption_at_1_per_μm_eV": 8.36, "onset_above_band_gap_eV": 0.46, "onset_of_direct_absorption_at_10_per_μm_eV": 8.63, "direct_absorption_at_589_nm_per_μm": 0, "efficiency_of_an_ideal_solar_cell_0.5_μm_thick_by_direct_absorption_percent": 0.0}, "ground_state": {"method": "r²SCAN", "program": "dft", "energy_above_hull_meV_per_atom": 54, "magnetic_order": "none"}, "notes_on_the_results": {"notes": ["Every transition is moved up by 1.22 eV, which makes the least direct gap 8.30 eV, as in HSE06. The band gap in HSE06 is 7.90 eV, and without phonons nothing is absorbed between the two.", "The transition across r²SCAN's least direct gap, at M, is forbidden or nearly so: its Kane energy 2|p|²/m is under 0.01 eV. The first transition at that point whose mean Kane energy is 1 eV or more lies 1.00 eV higher.", "Some polarisation reaches 1 per μm at 8.35 eV, and at 8.55 eV all of them do, a spread of 0.20 eV. By axis, it is first reached at 8.35 eV across c and 8.55 eV along c.", "Up to 15 eV, the mean ε₂, smoothed by 0.1 eV, has peaks of 2.0 at 9.4 eV, 2.0 at 10.4 eV and 3.3 at 12.2 eV."]}, "run_times": {"this_property": ["HSE06 single point with band energies (12 atoms, 48 k-points, bands at 3 k-points): 11 s on 16 vCPUs (AMD EPYC).", "r²SCAN single point with independent-particle optics (12 atoms, 150 k-points, 75-point k-mesh for the optics, 76 bands, k·p interpolation between the k-points): 21 s on 4 vCPUs (AMD EPYC).", "r²SCAN single point with independent-particle optics (12 atoms, 150 k-points, 1 k-point for the optics, 29 empty bands): 7 s on 4 vCPUs (AMD EPYC).", "Together these used 4.8 vCPU-minutes."]}}